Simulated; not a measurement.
{"formula": "Ba2OSe", "space_group": "Pmn2_1", "property": "orbital make-up of the electronic states", "method": {"name": "r²SCAN+rVV10, with Löwdin's projections of the states", "program": "our DFT code", "known_error": "In our tests on 61 crystals, our DFT code and VASP agreed within 0.05 eV on a centre and 1 point on a share nine times in ten, but another choice of orbitals often changes a share by 10 to 60% of itself, and typically moves a centre by 0.1 eV, or by 0.3 for an early metal's d and 0.7 for a metal's p."}, "notes": ["Our DFT code projects the states on free atoms' orbitals, made orthogonal by Löwdin's method, and our own script averages over energy, so counts and shares are approximate.", "A shell's centre is the mean energy of the middle 80% of its filled states, over all its element's atoms, and its marks are the means around their 10% and 90% points. Its count includes its share of the bonds, so a formally empty shell has one too.", "What a shell has below the lowest energy that is counted, as in the 2s bands of N, O and F, is left out, so its count can be short.", "Energies are from the valence-band top, and states are counted down to −12 eV, or −17 for Ba 5p. A shell may have gaps between its marks, so its centre is a mean and needn't be a level. Weight in a distant band can pull a mark far out, and the centre too.", "The shares of the highest filled and the lowest empty state are means over any states that are degenerate with them. Those within 0.3 eV can differ, since a flatter band nearby can outweigh that state.", "The rest of the states lies in shells that aren't named, such as most elements' outer s, or in no orbital, as between the atoms. Most metals' empty p shells aren't projected on, so their neighbours' counts and shares take in part of that weight.", "The empty d shell of Ba is projected on for the shares, and not for the counts.", "The d shell of Ba is wide enough to take in part of the neighbours' states, so its weight in the filled states can be too high.", "These states are calculated without spin–orbit coupling, which would split Ba 5p and Se 4p.", "The remaining notes are on the crystal's structure and ground state.", "The gap in r²SCAN+rVV10 is typically 20 to 30% too narrow, by our tests."], "caution": "The crystal's structure or ground state is in some doubt; see the notes after the results.", "values": {"filled_shells": {"Ba 5p": {"electrons_per_atom": 5.9, "centre_eV": -11.89, "lower_mark_eV": -12.6, "upper_mark_eV": -11.1}, "O 2p": {"electrons_per_atom": 5.4, "centre_eV": -1.43, "lower_mark_eV": -1.9, "upper_mark_eV": -0.9}, "Se 4p": {"electrons_per_atom": 5.4, "centre_eV": -1.06, "lower_mark_eV": -1.9, "upper_mark_eV": -0.4}}, "shares_within_0.3_eV_of_the_valence_band_top_percent": {"Se 4p": 82, "Ba 5d": 11, "O 2p": 5, "the rest": 3}, "shares_within_0.3_eV_of_the_conduction_band_bottom_percent": {"Ba 5d": 93, "Se 4p": 2, "O 2p": 1, "the rest": 4}, "shares_of_the_highest_filled_state_percent": {"Se 4p": 83, "O 2p": 10, "Ba 5d": 4, "the rest": 3}, "shares_of_the_lowest_empty_state_percent": {"Ba 5d": 96, "O 2p": 1, "the rest": 4}}, "structure": {"cell": {"a": 4.107, "b": 8.483, "c": 6.553}, "sites": [["Ba", "2a", 0, 0.07, 0], ["Ba", "2a", 0, 0.6508, 0.0856], ["O", "2a", 0, 0.1251, 0.6207], ["Se", "2a", 0, 0.6479, 0.5933]], "relaxed_in": "r²SCAN+rVV10", "starting_structure": "a calculated one from the Open Quantum Materials Database"}, "ground_state": {"method": "r²SCAN+rVV10", "program": "our DFT code", "energy_above_hull_meV_per_atom": 104, "magnetic_order": "none"}, "notes_on_the_results": {"notes": ["The highest energy at which Ba 5p holds most of the states is −11.37 eV, and the next band begins 0.65 eV above that.", "The remaining notes are on the crystal's structure and ground state.", "Another structure of this formula, one built by analogy with a form of Ba₂OTe, in space group P4/nmm, lies 75 meV per atom below the crystal."]}, "run_times": {"this_property": ["Our DFT code, r²SCAN+rVV10 single point with density of states, 2 runs (8 atoms, 72 k-points, 882-point k-mesh for the density of states): 39 to 48 s each on 16 vCPUs (Intel Xeon).", "Of these, the runs added for the analysis of the shells (methods run: r²SCAN+rVV10) used 10 vCPU-minutes.", "Of these, the runs added for the analysis of the band edges (methods run: r²SCAN+rVV10) used 13 vCPU-minutes.", "A calculation may also rest on runs that weren't added for it."]}}